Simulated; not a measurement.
{"formula": "Ca2MgAu4Sn3", "space_group": "P-4m2", "property": "Bader charges", "method": {"name": "r²SCAN, with Bader's analysis of the density", "program": "our DFT code", "known_error": "In our tests on over 100 crystals, our DFT code's and VASP's mean charges of an element differed by 0.01 e in the median, and by about 0.3 e at most, in perchlorates, where our DFT code's match a calculation with all the electrons."}, "notes": ["Sites are numbered by element in the order of the structure's list, and are given only where an element's atoms differ by 0.05 e or more.", "A Bader charge is not an oxidation state: in a salt it's usually smaller, and in an alloy it also counts how the atoms share the space.", "Our own script averages the atoms' charges, and gives any maximum of the density on a bond between two like atoms of a non-metal or metalloid to those atoms.", "Electrons between the atoms, as in an electride, count as an atom's unless the density has a maximum there.", "The values leave out spin–orbit coupling."], "structure": {"cell": {"a": 4.524, "c": 11.509}, "sites": [["Ca", "2g", 0, 0.5, 0.2631], ["Mg", "1a", 0, 0, 0], ["Au", "1c", 0.5, 0.5, 0.5], ["Au", "1d", 0, 0, 0.5], ["Au", "2g", 0, 0.5, 0.8653], ["Sn", "1b", 0.5, 0.5, 0], ["Sn", "2g", 0, 0.5, 0.636]], "relaxed_in": "r²SCAN", "starting_structure": "a calculated one from the Alexandria database"}, "values": {"mean_charges_e": {"Ca": 1.46, "Mg": 1.55, "Au": -1.26, "Sn": 0.19}, "charges_of_unlike_sites_e": {"Au1": -0.84, "Au2": -0.84, "Au3": -1.68, "Sn1": 0.09, "Sn2": 0.25}, "mean_basin_volumes_Å3": {"Ca": 15.7, "Mg": 7.0, "Au": 30.6, "Sn": 24.9}}, "ground_state": {"method": "r²SCAN", "program": "our DFT code", "energy_above_hull_meV_per_atom": 69, "magnetic_order": "none"}, "run_times": {"this_property": ["Our DFT code, r²SCAN single point with Bader charges (10 atoms, 384 k-points): 66 s on 4 vCPUs (Intel Xeon)."]}}